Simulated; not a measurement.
{"formula": "NaNdSe2", "space_group": "R-3m", "property": "surface energy and band edges", "of": {"face": "(0 0 0 1)", "termination": "half a plane of Na, with Se at 1.79 Å beneath it as cut"}, "method": {"name": "r²SCAN+rVV10 on a slab, with HSE06 for the band edges that are marked so", "program": "our DFT code", "known_error": "In our tests on ten faces, ionisation energies were on average 0.4 eV off in HSE06 and 0.8 in r²SCAN, and up to 1.1 and 1.7 too low (MgO), and seven faces' affinities 0.3 and 0.4 eV off on average, and up to 0.9 and 1.2; the surface energy is untested."}, "notes": ["The cut leaves half of one plane on each side, and a face that ends in a whole plane can have very different values.", "The cut breaks 19.2 Na–Se (3.03 Å) bonds per nm², for the two new faces together.", "The band edges leave out the 4f levels of Nd, which may really lie in the gap and set the ionisation energy or the affinity.", "The slab is bare and stoichiometric. A learned potential (PET-OMat) chose its cut and starting positions, from which r²SCAN+rVV10 relaxed it, with its middle held. A reconstruction may have been missed.", "The remaining notes are on the crystal's structure and ground state.", "Nd is calculated as trivalent, with its 4f electrons held in the core, so their moment and levels are left out. Its PAW file is pslibrary's, regenerated with an added f projector that was set by agreement with VASP.", "The gap in r²SCAN+rVV10 is usually too narrow, but the 4f levels that are left out, above all Pr's and Tb's, can really lie inside a wide gap, and make the real one narrower still."], "structure": {"cell": {"a": 4.248, "c": 20.638}, "sites": [["Na", "3a", 0, 0, 0], ["Nd", "3b", 0, 0, 0.5], ["Se", "6c", 0, 0, 0.2468]], "relaxed_in": "r²SCAN+rVV10", "starting_structure": "a calculated one from the Materials Project", "slab": {"atoms": 24, "thickness_A": 20.6, "surface_cell": {"a": 4.25, "b": 7.36, "gamma": 90.0}}}, "values": {"surface_energy_J_per_m2": 0.55, "ionisation_energy_eV": 3.72, "electron_affinity_eV": 1.64, "ionisation_energy_hse06_eV": 3.99, "electron_affinity_hse06_eV": 1.46, "gap_at_face_eV": 2.08, "tensile_surface_stress_averaged_over_directions_N_per_m": -0.4, "outer_atoms_move_out_from_slab_middle_A": {"Na": -0.44}}, "ground_state": {"method": "r²SCAN+rVV10", "program": "our DFT code", "energy_above_hull_meV_per_atom": 0, "magnetic_order_without_4f_moments": "none"}, "run_times": {"this_property": ["The learned potential PET-OMat, first guess at the structure, which DFT may not use (4 atoms): 7 s on 4 vCPUs (AMD EPYC).", "The learned potential PET-OMat, screening and relaxations of candidate slabs, 3 runs (at most 128 atoms): from 18 s (1 face) to 1.8 min (13 faces) on 16 vCPUs, summing to 2.6 min.", "Our DFT code, r²SCAN+rVV10 relaxation in a fixed cell, 6 runs (cell with vacuum): from 16 s (16 atoms, 12 k-points, 5 steps) to 49 s (48 atoms, 6 k-points, 4 steps) on 16 vCPUs, summing to 2.9 min.", "Our DFT code, r²SCAN+rVV10 single point, 7 runs: from 10 s (4 atoms, 135 k-points) to 51 s (20 atoms, 15 k-points, cell with vacuum) on 4 vCPUs (Intel Xeon), summing to 3.0 min.", "Our DFT code, r²SCAN+rVV10 single point, 5 runs (cell with vacuum): from 11 s (32 atoms, 4 k-points) to 35 s (48 atoms, 9 k-points) on 16 vCPUs, summing to 1.7 min.", "Our DFT code, r²SCAN+rVV10 single point with band energies, 3 runs (cell with vacuum): from 32 s (24 atoms, 15 k-points, bands at 26 k-points) to 1.9 min (48 atoms, 9 k-points, bands at 20 k-points) on 16 vCPUs (Intel Xeon), summing to 3.0 min.", "Our DFT code, r²SCAN+rVV10 single point with band energies, 2 runs (4 atoms, bands at 1 k-point): 7 s (64 k-points) and 8 s (108 k-points) on 4 vCPUs (Intel Xeon).", "Our DFT code, HSE06 single point with band energies (4 atoms, 108 k-points, bands at 1 k-point): 11 s on 16 vCPUs (AMD EPYC).", "Our DFT code, HSE06 single point, 3 runs (cell with vacuum): from 2.3 min (20 atoms, 6 k-points) to 27 min (32 atoms, 4 k-points) on 16 vCPUs (Intel Xeon), summing to 32 min.", "Together these used 12 vCPU-hours.", "These runs were for 3 cuts of its faces together."]}}